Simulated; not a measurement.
{"formula": "BaSrBiF2", "space_group": "I4mm", "property": "Bader charges", "method": {"name": "r²SCAN+rVV10, with Bader's analysis of the density", "program": "our DFT code", "known_error": "In our tests on over 100 crystals, our DFT code's and VASP's mean charges of an element differed by 0.01 e in the median, and by about 0.3 e at most, in perchlorates, where our DFT code's match a calculation with all the electrons."}, "notes": ["A Bader charge is not an oxidation state: in a salt it's usually smaller, and in an alloy it also counts how the atoms share the space.", "Our own script averages the atoms' charges, and gives any maximum of the density on a bond between two like atoms of a non-metal or metalloid to those atoms.", "Electrons between the atoms, as in an electride, count as an atom's unless the density has a maximum there.", "The values leave out spin–orbit coupling."], "values": {"mean_charges_e": {"Ba": 1.49, "Sr": 1.58, "Bi": -1.33, "F": -0.87}, "mean_basin_volumes_Å3": {"Ba": 26.1, "Sr": 18.7, "Bi": 52.6, "F": 14.9}}, "structure": {"cell": {"a": 4.145, "c": 14.808}, "sites": [["Ba", "2a", 0, 0, 0], ["Sr", "2a", 0, 0, 0.3009], ["Bi", "2a", 0, 0, 0.6554], ["F", "4b", 0, 0.5, 0.3918]], "relaxed_in": "r²SCAN+rVV10", "starting_structure": "a calculated one from the Alexandria database"}, "ground_state": {"method": "r²SCAN+rVV10", "program": "our DFT code", "energy_above_hull_meV_per_atom": 40, "magnetic_order": "none"}, "run_times": {"this_property": ["Our DFT code, r²SCAN+rVV10 single point with Bader charges (5 atoms, 800 k-points): 21 s on 4 vCPUs (Intel Xeon)."]}}